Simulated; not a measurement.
{"film": "amorphous In–Ga–Sn–Zn oxide (In:Ga:Sn:Zn = 2:1:1:2)", "defect": "one H in an oxygen vacancy", "series": "Single H atoms in oxygen vacancies in amorphous In–Ga–Sn–Zn oxide (In:Ga:Sn:Zn = 2:1:1:2), from site to site", "method": "Plane-wave PAW DFT in our DFT code, at the one k-point (¼, ¼, ¼) and at the film's own fixed lattice. r²SCAN found the structures, with the middle of a smooth cutoff at 330 eV in the searches and then at 540 eV. HSE06, DD-PBE0 and HISS are single points at those structures, at 510 eV. DD-PBE0 has 1/ε∞ = 0.259 of exact exchange, by the film's calculated ε∞, and HISS is a double range-separated hybrid. An even number of electrons was relaxed without spin, and then tested for a lower magnetic state in r²SCAN, but in the hybrids only at saddles with a narrow gap. \"HSE06, relaxed\" is no single point, but has each structure converged again in HSE06. At each charge DFT relaxed starting structures about the site, and for a full shell that stayed there a learned potential proposed more. The lowest form at the site was taken, which needn't be the lowest in the cell. Where hops were searched, it then settled, step by step, into any lower minimum that it reaches with its electrons kept, either over less than 0.2 eV or, if that minimum is no hop away, by a way no higher than its lowest hop. Values are for the settled form unless they say otherwise. Only forms with the H on metal were searched, and a hydroxyl beside trapped electrons may lie lower, as one did by 1.1 eV in r²SCAN in a cell of amorphous SnO₂. Further electrons count as the defect's if a metal within 4.2 Å of the H has a good share of them, so their trap may be a new bond beside it. Some starts at −1 moved metals, an O or the H by 1 to 3 Å to make room for one, and how fast such a form arises is unknown. The learned potential followed up only the first round of those starts, and only where that gave a new or lower form. A formation energy has the Fermi level at the conduction edge, counts O from ½O₂ and H from ½H₂ at rest, and has Kumagai and Oba's correction for a charge's images. A level (q/q′) is the Fermi level at which those charges tie. Levels are counted from the same method's conduction edge in the perfect cell, with its atoms at rest, so a negative one is in the gap and a positive one in the band. That edge is at Γ, from a 2×2×2 mesh. Electrons that spread over more than a quarter of the atoms are the band's, and give no value. Atoms' shares and charges, lengths and harmonic wavenumbers are r²SCAN's. A free energy adds the ideal gas and three modes for each atom that comes or goes, and no other change in the film's vibrations or edges. To see whether the glass itself had relaxed, each full shell's form was undone, with any missing O put back in the best of up to 25 holes. A form one hop away wasn't, and may include such a gain. It's the end of one of the lowest few hops, and others may end lower. A metal counts as bonded to O and to H within 2.65 and 2.45 Å for In, 2.35 and 2.2 Å for Ga, 2.6 and 2.35 Å for Sn and 2.5 and 2.25 Å for Zn. A bond to O is broken or made if it passes that by 0.15 Å on both sides. Coordinates are in Å from the O, the vacant site, the H or the middle of two H.", "film's_making": "The film is modelled by 6 cubic and periodic cells of 145 atoms, with no surface and no hydrogen of their own. They're fully oxidised (In at +3, Ga at +3, Sn at +4, Zn at +2), so no cation dopes them, and they have no carriers. A learned potential cooled each from a melt, at 30 K/ps from 1,900 to 700 K, at no pressure. Its cations began mixed at random, and cells so small can't show whether they would separate. 1 more of this film's cells was dropped for beginning to crystallise. r²SCAN relaxed the cells to zero pressure, though a cube keeps a shear stress, mostly of 1 to 2 GPa, and aged them: it put a vacancy (neutral, and +2) or a proton at each O, or a hydride beside each metal atom, relaxed, undid that and relaxed again, and kept forms that were over 0.04 eV lower with no O–O or metal–metal bond. A wider search can still find lower ones. A sputtered or ALD film isn't made so, and its structure may differ.", "known_errors": "A random sample of defects was repeated, across some tens of amorphous oxides of In or Sn with various other cations. At the same structures, 34 r²SCAN levels differed in VASP by 0.03 eV, and 70 formation energies by 0.05 (root mean squares; 2 and 4% of the gap). From each method's conduction edge, 136 levels lay on average 0.53 eV higher in r²SCAN than in the RPA with G₀W₀'s edge, and 0.38 higher in HSE06 (20 and 14% of G₀W₀'s gap). DD-PBE0's and HISS's differed from the RPA's by 2 and 4% of it (root mean squares), though their gaps are 19 and 23% wider. None of those was a one-electron level, or that of a hydroxyl's own search. The following tests are of the same methods in amorphous In–Ga–Zn oxides, and not in this film. At 34 sites r²SCAN's search was repeated with twice the effort and another seed. Of their 60 forms, 49 kept their energy within 0.05 eV. Seven came out lower, by up to 0.4 eV (about 30% of r²SCAN's gap), and four higher, by up to 0.75. Forms in five compositions were relaxed again in cells eight times as large, in r²SCAN at the lower cutoff and with no new search. Some bare vacancies then gave their electrons to the band, and fell by 0.4 to 1.5 eV (30% of r²SCAN's gap or more), so the small cell can hold forms that a film wouldn't. They were all three neutral ones whose filled level lay within 0.3 eV of the conduction edge, three of 13 from there to 0.7, and seven of nine at +1 within 0.6, but none of 13 deeper forms. With electrons kept at the defect, 39 levels moved by 0.05 eV (root mean square; 4% of that gap), and 81 formation energies by 0.06, but 20 others, in which more than five atoms move over 0.5 Å, by 0.18 (15%). Those tests were made before starts that rearrange the film were added at −1. With about twice the starts, that form's energy then stayed within 0.05 eV at 11 of 16 sites, fell at two, by up to 0.7 eV (about half of r²SCAN's gap), and rose at three, by up to 0.5. In cells eight times as large, 20 forms with two electrons trapped beside one H were relaxed again too. Five of the nine whose filled level lay over r²SCAN's conduction edge or within 0.3 eV of it gave them to the band, but none of 11 deeper ones. With their electrons kept, their levels moved by 0.05 eV (root mean square; 3% of r²SCAN's gap).", "lab_check": "Nothing that this method gives for defects in this film has been checked against measurements. Against six measured amorphous oxides with Sn or Mg, HSE06's gaps were on average 31% too narrow, and HISS's and DD-PBE0's 12 and 15% off (root mean squares). What follows is of the same method in oxides of In, Ga and Zn alone. We found no measured thermodynamic level or formation energy of this defect in an amorphous film, so those and their trends with composition are unchecked. In crystalline ZnO, r²SCAN makes H on an O site a shallow donor, as is observed. Five of hydrogen's harmonic wavenumbers in crystalline ZnO and In₂O₃ were 5.3% from measured ones in r²SCAN (root mean square, with the stretches' anharmonicity taken out), which just misses our bar of 5%. This defect's two were 8% low and 5% high. HSE06's gap of amorphous InGaZnO₄ is 21% under measured ones, and DD-PBE0's and HISS's are 8 to 9% over.", "cell": {"atoms": "In20 Ga10 Sn10 Zn20 O85", "side_Å": 12.19, "film's_density_g/cm³": 6.36}, "site": "cell 3, site 72 (Sn2Zn), an O that was chosen at random, apart from its cell's others", "that_O_in_the_perfect_film": {"its_metals_(and_how_many_O_each_has)": "Zn at 1.97 Å (4 O), Sn at 2.05 Å (6 O), Sn at 2.10 Å (6 O)", "Bader_charge_e": -1.31, "electron's_potential_energy_over_the_mean_at_O_eV": -0.08, "atoms_within_3.5_Å_xyz": "O 0.00 0.00 0.00; Zn -0.68 1.17 1.43; Sn -0.48 -1.99 -0.10; Sn 0.87 1.39 -1.32; O 0.84 2.51 0.94; O -0.47 -1.79 -2.12; O -0.80 2.47 -1.28; O 2.62 0.42 -1.17; O 1.51 -2.48 0.46; Zn -1.62 -0.19 -2.52; O -2.52 1.31 1.18; O -0.62 -2.25 2.07; Zn 2.85 -1.29 -0.33; O -2.51 -1.99 0.07; O 0.11 0.72 -3.15; O 2.44 -0.33 2.28; O 0.18 1.06 3.19; Sn 2.02 1.61 2.32"}, "cell's_gap_eV": {"r²SCAN": 1.31, "HSE06": 2.4, "DD-PBE0": 3.19, "HISS": 3.33, "HSE06, relaxed": 2.49}, "calculated_static_permittivity_in_the_correction": 14.9, "charges": [{"charge": "+1", "starting_structures": "28", "hydrogen_is": "H on metal", "hydrogen": [{"nearest_O_Å": 2.497, "its_metals": "Zn at 1.77 Å (4 O), Sn at 1.82 Å (5 O)", "Bader_charge_e": -0.45}], "from_the_chosen_site_Å": 0.66, "film's_change": {"furthest_move": "O by 1.05 Å", "move_over_0.5_Å": "1 O", "bonds_broken": "1 In–O, 1 Ga–O and 1 Zn–O", "bonds_made": "1 In–O and 2 Zn–O"}, "atoms_within_3.5_Å_xyz": "H 0.00 0.00 0.00; Zn -0.65 1.51 0.66; Sn -0.48 -1.69 -0.47; O -0.82 1.80 -1.53; O -0.59 -2.02 1.61; O 1.54 -2.20 -0.03; O -0.31 -1.24 -2.46; O 0.17 1.46 2.49; Sn 1.08 1.87 -2.04; O 0.94 2.81 0.20; O 2.47 0.01 1.73; O -2.54 1.56 0.64; Zn 1.50 -1.75 1.99; O -2.52 -1.68 -0.49; Zn 2.85 -1.03 -0.82; O 2.60 0.71 -1.62; Zn -1.53 0.34 -2.86; Sn 2.04 1.94 1.67", "H's_wavenumbers_cm⁻¹": [1644, 780, 758], "formation_energy_eV": {"r²SCAN": 3.28, "HSE06": 3.33, "DD-PBE0": 3.69, "HISS": 4.07, "HSE06, relaxed": 3.35}, "of_which_the_images'_correction_in_r²SCAN_eV": 0.12, "to_add_for_a_free_energy_eV": {"for its H, against 0.05 bar of H₂": {"100 °C": 0.31, "250 °C": 0.43}, "note": "Those two gases can't be in equilibrium together. In H₂, water sets a far lower potential for O, which wasn't calculated."}}, {"charge": "0", "starting_structures": "8, of which 3 gave electrons to the conduction band", "hydrogen_is": "H on metal", "hydrogen": [{"nearest_O_Å": 2.716, "its_metals": "Zn at 1.81 Å (3 O), Sn at 1.90 Å (5 O)", "Bader_charge_e": -0.49}], "trapped_electrons": {"of_the_highest_filled_level": "Sn with 4 O has 17% (and gains 0.45 e), Sn with 5 O has 14% (and gains 0.22 e)", "closest_of_those_metals": "Sn–Sn at 3.40 Å, against 3.82 in the perfect film"}, "from_the_chosen_site_Å": 0.51, "film's_change": {"furthest_move": "O by 1.21 Å", "move_over_0.5_Å": "7 O, 1 Sn and 3 Zn", "bonds_broken": "1 Ga–O, 1 Sn–O and 3 Zn–O", "bonds_made": "2 Sn–O and 3 Zn–O"}, "trapped_electrons'_Kohn–Sham_level_eV": {"r²SCAN": -0.2, "HSE06": -0.71, "DD-PBE0": -1.43, "HISS": -1.25, "HSE06, relaxed": -0.75}, "formation_energy_eV": {"r²SCAN": 4.14, "HSE06": 3.98, "DD-PBE0": 4.0, "HISS": 4.29, "HSE06, relaxed": 3.97}}, {"charge": "−1", "starting_structures": "84, of which 52 gave electrons to the conduction band, 5 trapped their charge elsewhere in the film and 4 went to another place or bonding", "hydrogen_is": "H on metal", "hydrogen": [{"nearest_O_Å": 2.756, "its_metals": "Zn at 1.88 Å (3 O), Sn at 1.88 Å (5 O)", "Bader_charge_e": -0.49}], "trapped_electrons": {"of_the_highest_filled_level": "Sn with 4 O has 17% (and gains 0.76 e), Sn with 5 O has 12% (and gains 0.39 e)", "closest_of_those_metals": "Sn–Sn at 2.95 Å, against 3.82 in the perfect film"}, "from_the_chosen_site_Å": 0.55, "film's_change": {"furthest_move": "O by 1.23 Å", "move_over_0.5_Å": "9 O, 1 Sn and 3 Zn", "bonds_broken": "1 Ga–O, 1 Sn–O and 5 Zn–O", "bonds_made": "2 Sn–O and 4 Zn–O"}, "atoms_within_3.5_Å_xyz": "H 0.00 0.00 0.00; Zn -0.45 1.37 1.21; Sn -0.19 -1.85 -0.33; O -0.07 -1.48 -2.32; O -0.25 0.26 2.76; Sn 1.46 1.68 -1.68; O 1.82 -2.16 0.02; Zn 1.30 -0.99 2.31; O -2.26 1.54 0.78; O -0.27 -2.22 1.76; O -2.22 -1.86 -0.28; O 2.53 0.32 1.63; O -0.37 2.56 -1.59; Zn -1.19 0.11 -2.85; O 0.61 2.94 1.43; O -2.81 0.64 -1.84; In -3.44 -0.20 0.13", "H's_wavenumbers_cm⁻¹": [1354, 789, 709], "trapped_electrons'_Kohn–Sham_level_eV": {"r²SCAN": -0.58, "HSE06": -1.24, "DD-PBE0": -1.98, "HISS": -1.87, "HSE06, relaxed": -1.3}, "formation_energy_eV": {"r²SCAN": 4.07, "HSE06": 3.62, "DD-PBE0": 3.3, "HISS": 3.52, "HSE06, relaxed": 3.55}, "of_which_the_images'_correction_in_r²SCAN_eV": 0.07, "to_add_for_a_free_energy_eV": {"note": "Those two gases can't be in equilibrium together. In H₂, water sets a far lower potential for O, which wasn't calculated."}}], "level_(+1/−1)_from_the_conduction_edge_eV": {"r²SCAN": 0.39, "HSE06": 0.15, "DD-PBE0": -0.2, "HISS": -0.27, "HSE06, relaxed": 0.1}, "stable_charge_at_the_conduction_edge,_before_any_hop": {"r²SCAN": "+1", "HSE06": "+1", "DD-PBE0": "−1", "HISS": "−1", "HSE06, relaxed": "+1"}, "those_methods_agree_on_it": false, "formation_energy_of_this_site's_vacancy_with_no_H,_before_any_settling_elsewhere,_by_charge_eV": {"+2": {"r²SCAN": 3.16, "HSE06": 3.56, "DD-PBE0": 4.3, "HISS": 5.11, "HSE06, relaxed": 3.6}, "0": {"r²SCAN": 3.9, "HSE06": 3.65, "DD-PBE0": 3.68, "HISS": 4.04, "HSE06, relaxed": 3.63}}, "energy_of_filling_it_from_H₂,_for_each_H,_with_electrons_at_the_conduction_edge_eV": {"from charge 0 to +1": {"r²SCAN": -0.63, "HSE06": -0.32, "DD-PBE0": 0.02, "HISS": 0.02, "HSE06, relaxed": -0.28}, "from charge +2 to +1": {"r²SCAN": 0.12, "HSE06": -0.23, "DD-PBE0": -0.6, "HISS": -1.05, "HSE06, relaxed": -0.25}}, "notes": ["At charge 0, in r²SCAN, the highest filled level lies over the conduction edge or within 0.6 eV of it, so in a larger cell the band may take its electrons.", "At charge 0, the program warns of unconfirmed_state in HSE06, DD-PBE0 and HISS.", "At charge −1, a start in which the vacancy or its H went to another place or bonding lay 0.4 eV lower in the search.", "At charge −1, the film doesn't go back once the defect is undone, but in r²SCAN stays 0.27 eV over where it began."], "note_on_the_runs": "A run of rough relaxations has up to four, with the time of all and the steps of the longest.", "run_times": ["rough r²SCAN relaxations of a search, in our DFT code, 47 runs (145 atoms): 57 to 2,608 s each on 4 vCPUs (AMD EPYC, Intel Xeon).", "relaxations with a learned potential, and not DFT, 2 runs (145 atoms): 5 to 6 s each on one shared H100.", "r²SCAN relaxation and single point, in our DFT code, 5 runs (145 atoms): 116 to 489 s each on 8 vCPUs (AMD EPYC, Intel Xeon).", "single points in HSE06, DD-PBE0, HISS, with the search for lower states, in our DFT code, 4 runs (145 atoms): 38 to 180 s each on one H100.", "HSE06 relaxation and single point, in our DFT code, 4 runs (145 atoms): 22 to 82 s each on one H100.", "r²SCAN force constants by finite differences, in our DFT code, 3 runs (145 atoms): 152 to 486 s each on 8 vCPUs (AMD EPYC, Intel Xeon).", "the molecule O₂ in each method, in our DFT code (2 atoms): 82 s on one H200.", "the molecule H₂ in each method, in our DFT code (2 atoms): 61 s on one H200.", "single points in r²SCAN, HSE06, DD-PBE0, HISS, with the search for lower states, in our DFT code (145 atoms): 113 s on one H100.", "single points in HSE06, with the search for lower states, in our DFT code (145 atoms): 32 s on one H100."]}